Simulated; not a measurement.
{"material": "amorphous Si₉₃Ca₇ oxynitride with 51% N", "family": "silicate glasses and oxynitrides", "design": {"base": "Si", "second": "Ca", "second_percent": 7, "third": null, "third_percent": 0, "fourth": null, "fourth_percent": 0, "nitrogen": 51}, "nominal_atomic_percent": {"Ca": 2.76, "N": 30.9, "O": 29.69, "Si": 36.65}, "method": "The learned potential PET-MAD-S 1.6 cooled 6 melts of about 102 atoms (starting temperature 3900 to 4200 K) at 86 to 92 K/ps, with its pressure corrected to DFT's, to 45% of their starting temperature, and then to 300 K in a few ps. r²SCAN+rVV10 then relaxed each glass's atoms and volume at 0 K. Springs kept the hot anions from pairing. So fast a quench leaves more disorder than a real glass has, and the composition may really crystallise or unmix. VASP then calculated the cells in r²SCAN+rVV10 at one k-point, without spin. A cell counts as relaxed if no force is over 0.15 eV/Å. A learned potential proposes how the ions follow a strain or a field, and directions in which it slides are pinned. That can leave one cell's modulus a fifth too high. The moduli are Voigt's averages, an upper bound. Neighbours are counted within 1.32 times the cation's usual distance to its three nearest anions, and their means are over the cations. The mean bond length averages each kind of bond's median. The formation energy is from the elements' crystals and molecules, whose runs had their own cutoff and k-meshes, with no correction. The electrons' responses are plain r²SCAN's. The spectrum is of independent electrons on a finer mesh, with the empty bands raised by HSE06's shift. Tauc's line is fitted where α is 30,000 to 200,000 per cm, and no gap is given where it ends well below the cells' lowest transitions. The index is at 633 nm, from ε∞ in a finite field, with that spectrum's dispersion.", "check_against_measurements": {"summary": "Against measurements on dense films and bulk glasses of oxides and oxynitrides, this method's mean error, and its root-mean-square error in a change, were: density 1% low and 5% (45 cases); Young's modulus 18% low and 21% (29 cases); index 1% high and 3% (34 cases); dielectric constant κ 3% low and 37% (76 cases); Tauc gap 13% low and 23% (31 cases, and 1 with no value). Over amorphous materials of all sorts, they were 1% high and 2% for 50 bond lengths, and 1% high and 13% for 53 coordination numbers. No formation energy or thermal conductivity was compared.", "properties": {"density": {"bar": "met", "least_change_taken_as_resolved": "12%"}, "Young's modulus": {"bar": "missed, with an error in a change of 21% (23% among films), against a bar of 11% and 64% for predicting no change", "least_change_taken_as_resolved": "26%"}, "refractive index": {"bar": "missed, with an error in a change of 4.1% among films, against a bar of 3.5% and 19% for predicting no change", "least_change_taken_as_resolved": "7%"}, "dielectric constant κ": {"bar": "missed, with an error in a change of 37% (45% among films), against a bar of 15% and 90% for predicting no change", "least_change_taken_as_resolved": "57%"}, "Tauc gap": {"bar": "missed, with an error in a change of 23%, against a bar of 9% and 39% for predicting no change", "least_change_taken_as_resolved": "26%"}, "mean bond length": {"bar": "missed, with an error in a change of 2.7% among films, against a bar of 2% and 22% for predicting no change", "least_change_taken_as_resolved": "4%"}, "mean coordination number": {"bar": "missed, with an error in a change of 13% (15% among films), against a bar of 10% and 69% for predicting no change", "least_change_taken_as_resolved": "17%"}}}, "density_g_per_cm3": {"mean": 2.701, "standard_error": 0.046, "cells": 6}, "youngs_modulus_gpa": {"mean": 141.693, "standard_error": 6.593, "cells": 6}, "refractive_index": {"mean": 1.778, "standard_error": 0.018, "cells": 4}, "static_dielectric_constant": {"mean": 6.805, "standard_error": 0.297, "cells": 4}, "tauc_gap_ev": {"mean": 5.148, "standard_error": 0.161, "cells": 4}, "mean_coordination": {"mean": 4.146, "standard_error": 0.031, "cells": 6}, "mean_bond_length_angstrom": {"mean": 1.78, "standard_error": 0.006, "cells": 6}, "formation_energy_ev_per_atom": {"mean": -1.92, "standard_error": 0.009, "cells": 6}, "reuss_lower_bound_on_youngs_modulus_gpa": 133.274, "neighbours": {"Ca": {"N": {"number": 2.706, "median_distance_angstrom": 2.513}, "O": {"number": 3.471, "median_distance_angstrom": 2.49}}, "N": {"Ca": {"number": 0.245, "median_distance_angstrom": 2.513}, "Si": {"number": 2.819, "median_distance_angstrom": 1.736}}, "O": {"Ca": {"number": 0.326, "median_distance_angstrom": 2.49}, "Si": {"number": 1.989, "median_distance_angstrom": 1.635}}, "Si": {"N": {"number": 2.377, "median_distance_angstrom": 1.736}, "O": {"number": 1.614, "median_distance_angstrom": 1.635}}}, "spectrum": {"note": "Near and below the gap it includes the defect states that so fast a quench leaves.", "photon_energy_ev": [4.1, 4.6, 5.1, 5.6, 6.1, 6.6, 7.1, 7.6, 8.1], "epsilon_2": [0.001, 0.04, 0.091, 0.142, 0.293, 0.582, 0.961, 1.439, 1.855]}, "notes_on_the_results": {"remarks": ["HSE06's highest filled and lowest empty levels at Γ, which may be a defect's, lie 4.34, 3.75, 4.33, 4.51 eV apart in the cells. It puts the six levels on each side of the gap 0.98 eV further apart, on average, than r²SCAN does.", "Tauc's line is fitted to the cells' mean r²SCAN spectrum of independent electrons, raised by that much, where α is 30,000 to 200,000 cm⁻¹. α first reaches 10,000 cm⁻¹ at 5.05 eV and 100,000 cm⁻¹ at 6.70 eV.", "The cells' own indices are 1.740, 1.825, 1.773, 1.774, and those cells' mean density is 2.735 g/cm³."]}, "run_times": ["melt and quench on the learned potential PET-MAD-S 1.6 (with VASP's single points, to correct its pressure), 6 runs (96 to 104 atoms): 6,716 to 7,611 s each on 4 vCPUs (AMD EPYC).", "r²SCAN+rVV10 relaxation in VASP, 6 runs (96 to 104 atoms): 230 to 406 s each on 16 vCPUs (AMD EPYC, Intel Xeon).", "r²SCAN response to a field in VASP, 4 runs (96 to 104 atoms): 1,003 to 1,874 s each on 16 vCPUs (AMD EPYC, Intel Xeon).", "r²SCAN+rVV10 force constants in VASP, 4 runs (96 to 104 atoms): 605 to 696 s each on 16 vCPUs (AMD EPYC).", "r²SCAN+rVV10 elastic constants in VASP, 6 runs (96 to 104 atoms): 673 to 894 s each on 16 vCPUs (AMD EPYC, Intel Xeon).", "HSE06 levels in VASP, 4 runs (96 to 104 atoms): 147 to 184 s each on 16 vCPUs (AMD EPYC).", "r²SCAN optical spectrum in VASP, 4 runs (96 to 104 atoms): 613 to 1,034 s each on 16 vCPUs (AMD EPYC)."]}